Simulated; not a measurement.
{"formula": "CdSnAsP", "space_group": "R3m", "property": "band gap", "method": {"name": "HSE06, without phonons or spin–orbit coupling, but for the values that name the coupling", "program": "dft", "known_error": "In our tests HSE06 closed several narrow gaps, of up to 0.3 eV, and an optical one of 0.75 eV. A zero can also be false where the real crystal has a lower symmetry."}, "caution": "The crystal's structure or ground state is in some doubt; see the notes after the results.", "structure": {"cell": {"a": 4.238, "c": 20.658}, "sites": [["Cd", "3a", 0, 0, 0], ["Sn", "3a", 0, 0, 0.4784], ["As", "3a", 0, 0, 0.8662], ["P", "3a", 0, 0, 0.3597]], "relaxed_in": "r²SCAN+rVV10", "starting_structure": "a calculated one from the Alexandria database"}, "values": {"band_gap_eV": 0.0, "band_gap_with_spin_orbit_eV": 0.0}, "ground_state": {"method": "r²SCAN+rVV10", "program": "dft", "energy_above_hull_meV_per_atom": 48, "band_gap_eV": 0.0, "band_gap_with_spin_orbit_eV": 0.0, "magnetic_order": "none"}, "notes_on_the_results": {"notes": ["The bands touch, cross or nearly do, so any gap is under 0.05 eV.", "The band edges aren't followed once the gap has closed, so how far the bands overlap or have crossed is unknown.", "When HSE06 is made self-consistent with spin–orbit coupling, any gap is still under 0.05 eV.", "The remaining notes are on the crystal's structure and ground state.", "Another structure of this formula, one from OQMD in space group Cc, lies 46 meV per atom below the crystal.", "The ground state's bands, in r²SCAN+rVV10, touch or overlap only slightly, and that functional can close a real gap."]}, "run_times": {"this_property": ["HSE06 single point with band energies (4 atoms, 196 k-points, bands at 4 k-points): 54 s on 16 vCPUs (AMD EPYC).", "HSE06+SOC single point with band energies (4 atoms, 196 k-points, bands at 2 k-points): 3.3 min on 16 vCPUs (AMD EPYC).", "Together these used 67 vCPU-minutes."]}}